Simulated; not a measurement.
{"formula": "Rb2S", "space_group": "Fm-3m", "property": "dielectric response", "method": {"name": "r²SCAN perturbation theory for the field, and r²SCAN+rVV10 finite displacements for the vibrations, at 0 K", "program": "dft", "known_error": "In our tests against measurements, in r²SCAN, electronic permittivities of main-group and closed-shell compounds were typically 4% too high (65 crystals), and static ones under 20 were 4% off (85, mostly measured at room temperature)."}, "notes": ["The indices and the reflectance, at normal incidence, hold well below the gap and above the vibrations, and the polarisability is by Clausius and Mossotti's relation.", "The listed frequencies are harmonic, at Γ and transverse, with each degenerate set given once. Stability away from Γ wasn't calculated.", "The remaining notes are on the crystal's structure and ground state.", "The gap in r²SCAN+rVV10 is typically 20 to 30% too narrow, by our tests."], "structure": {"cell": {"a": 7.707}, "sites": [["Rb", "8c", 0.25, 0.25, 0.25], ["S", "4a", 0, 0, 0]], "relaxed_in": "r²SCAN+rVV10", "starting_structure": "a measured one from the Crystallography Open Database"}, "values": {"static_permittivity": 5.64, "electronic_permittivity": 3.0, "ionic_permittivity": 2.64, "refractive_index": 1.73, "principal_refractive_indices": [1.731, 1.731, 1.731], "birefringence": 0.0, "reflectance_below_the_gap": 0.072, "electronic_polarisability_Å3_per_formula_unit": 10.9, "static_permittivity_tensor": [[5.64, 0, 0], [0, 5.64, 0], [0, 0, 5.64]], "electronic_permittivity_tensor": [[3.0, 0, 0], [0, 3.0, 0], [0, 0, 3.0]], "born_charges_e": [{"site": "Rb", "mean": 1.0}, {"site": "S", "mean": -1.99}], "infrared_active_frequencies_cm-1": [155], "permittivity_that_each_adds": [2.64], "other_optical_frequencies_cm-1": [84], "highest_polar_longitudinal_frequency_cm-1": 212}, "ground_state": {"method": "r²SCAN+rVV10", "program": "dft", "energy_above_hull_meV_per_atom": 0, "magnetic_order": "none"}, "notes_on_the_results": {"notes": ["The ions' part of the static permittivity comes from the vibration at 155 cm⁻¹, whose kinetic energy is 84% S and 16% Rb.", "The lowest optical vibration's kinetic energy is 100% Rb, and the highest one's 84% S and 16% Rb.", "The structure's symmetry forbids piezoelectricity."]}, "run_times": {"this_property": ["r²SCAN+rVV10 finite-difference Γ-point phonons with their ground state (3 atoms, 5×5×5 k-mesh): 14 s on 4 vCPUs (AMD EPYC).", "r²SCAN DFPT permittivity and Born charges with their ground state (3 atoms, 5×5×5 k-mesh, further k-points of its own for the field's response): 10 s on 4 vCPUs (AMD EPYC).", "Together these used 96 vCPU-seconds."]}}